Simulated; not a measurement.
{"material": "amorphous In₆₀Zn₃₃Al₇ oxide", "family": "amorphous oxide semiconductors", "design": {"base": "In", "second": "Al", "second_percent": 7, "third": "Zn", "third_percent": 33, "fourth": null, "fourth_percent": 0}, "nominal_atomic_percent": {"Al": 3.0, "In": 25.7, "O": 57.17, "Zn": 14.13}, "method": "One cell of this glass, which learned potentials quenched from the melt and DFT then relaxed. One cell's values scatter about the glass's. Springs kept the hot anions from pairing. So fast a quench leaves more disorder than a real glass has, and the composition may really crystallise or unmix. VASP then calculated the cells in r²SCAN+rVV10 at one k-point, without spin. A cell counts as relaxed if no force is over 0.15 eV/Å. A learned potential proposes how the ions follow a strain or a field, and directions in which it slides are pinned. That can leave one cell's modulus a fifth too high. The moduli are Voigt's averages, an upper bound. Neighbours are counted within 1.32 times the cation's usual distance to its three nearest anions, and their means are over the cations. The mean bond length averages each kind of bond's median. The formation energy is from the elements' crystals and molecules, whose runs had their own cutoff and k-meshes, with no correction. The electrons' responses are plain r²SCAN's. ε∞ is from our DFT code, by perturbation theory on a 3×3×3 mesh, with the cells as VASP had relaxed them. The ions' part of κ is VASP's, with Born charges from a finite field at one k-point. The spectrum is VASP's, of independent electrons on a 3×3×3 mesh, with the empty bands raised by HSE06's shift. Tauc's line is fitted where α is 30,000 to 200,000 per cm, and no gap is given where it ends well below the cells' lowest transitions. The index is at 633 nm, from our DFT code's ε∞, with that spectrum's dispersion.", "check_against_measurements": {"summary": "Against measurements on dense films and bulk glasses of oxides and oxynitrides, this method's mean error, and its root-mean-square error in a change, were: density 1% low and 5% (45 cases); Young's modulus 18% low and 21% (29 cases); index 1% high and 3% (34 cases); dielectric constant κ 3% low and 37% (76 cases); Tauc gap 13% low and 23% (31 cases, and 1 with no value). Over amorphous materials of all sorts, they were 1% high and 2% for 50 bond lengths, and 1% high and 13% for 53 coordination numbers. No formation energy or thermal conductivity was compared. Those cases had ε∞ from VASP's finite field at one k-point, so the index and κ with our DFT code's ε∞ haven't been compared with measurements.", "properties": {"density": {"bar": "met", "least_change_taken_as_resolved": "12%"}, "Young's modulus": {"bar": "missed, with an error in a change of 21% (23% among films), against a bar of 11% and 64% for predicting no change", "least_change_taken_as_resolved": "26%"}, "refractive index": {"bar": "missed, with an error in a change of 4.1% among films, against a bar of 3.5% and 19% for predicting no change", "least_change_taken_as_resolved": "7%"}, "dielectric constant κ": {"bar": "missed, with an error in a change of 37% (45% among films), against a bar of 15% and 90% for predicting no change", "least_change_taken_as_resolved": "57%"}, "mean bond length": {"bar": "missed, with an error in a change of 2.7% among films, against a bar of 2% and 22% for predicting no change", "least_change_taken_as_resolved": "4%"}, "mean coordination number": {"bar": "missed, with an error in a change of 13% (15% among films), against a bar of 10% and 69% for predicting no change", "least_change_taken_as_resolved": "17%"}}}, "atoms_in_the_cell": {"Al": 3, "In": 27, "O": 59, "Zn": 14}, "density_g_per_cm3": 6.347, "youngs_modulus_gpa": 110.138, "mean_coordination": 5.023, "mean_bond_length_angstrom": 2.092, "formation_energy_ev_per_atom": -1.821, "static_dielectric_constant": 13.972, "refractive_index": 2.167, "bulk_modulus_gpa": 115.02, "shear_modulus_gpa": 41.084, "electronic_dielectric_constant": 4.381, "hse06_gap_between_levels_at_gamma_ev": 2.021, "failures": [], "structure_from_the_learned_potential": {"cubic_cell_side_angstrom": 10.996, "positions_angstrom": {"Al": [[5.027, 10.075, 3.475], [7.927, 6.214, 6.092], [5.644, 1.824, 8.096]], "In": [[10.322, 10.727, 4.93], [4.487, 1.074, 0.29], [6.882, 6.926, 1.15], [10.222, 2.521, 2.859], [8.727, 0.378, 7.753], [9.989, 6.013, 4.015], [7.326, 10.044, 10.506], [7.558, 9.045, 4.566], [1.996, 0.256, 2.663], [2.877, 3.24, 8.527], [9.71, 5.395, 0.82], [4.302, 6.468, 9.347], [7.597, 2.258, 0.028], [9.812, 8.161, 9.962], [4.347, 7.904, 6.428], [1.946, 3.29, 0.614], [10.411, 3.463, 9.112], [7.031, 4.364, 3.328], [1.787, 6.823, 1.266], [0.771, 8.736, 7.608], [4.929, 4.544, 5.976], [10.436, 0.341, 0.04], [3.288, 0.171, 6.15], [4.843, 4.376, 0.791], [2.124, 5.196, 3.902], [7.165, 1.565, 5.141], [2.044, 8.263, 4.367]], "O": [[0.33, 9.662, 9.513], [10.907, 6.994, 8.559], [8.227, 9.324, 8.724], [9.148, 9.599, 0.476], [3.515, 6.761, 4.713], [9.403, 5.166, 5.989], [3.324, 3.839, 4.819], [8.517, 2.93, 4.181], [10.757, 10.51, 6.996], [0.878, 10.14, 1.195], [3.946, 2.644, 1.643], [4.776, 0.357, 7.622], [8.322, 5.985, 2.461], [8.453, 6.713, 10.687], [6.381, 8.246, 6.076], [4.705, 3.194, 7.537], [2.901, 2.024, 10.216], [5.817, 1.986, 9.835], [10.813, 7.367, 0.841], [6.46, 0.059, 3.832], [2.6, 4.988, 1.842], [8.778, 7.426, 5.046], [10.535, 4.525, 2.549], [8.567, 0.776, 9.806], [0.308, 1.705, 9.772], [9.956, 2.257, 7.414], [3.186, 8.067, 2.209], [0.993, 1.906, 1.846], [7.146, 1.757, 7.214], [2.114, 1.735, 7.076], [1.1, 4.436, 8.123], [5.778, 2.966, 4.482], [1.019, 9.975, 4.025], [3.962, 9.581, 4.832], [5.978, 8.593, 3.097], [7.531, 6.303, 7.788], [5.068, 8.254, 8.519], [8.359, 10.814, 5.723], [8.695, 3.975, 10.204], [5.901, 5.703, 10.493], [2.783, 9.375, 7.273], [9.148, 9.858, 3.266], [4.032, 10.749, 2.169], [9.123, 1.413, 1.47], [0.673, 4.372, 5.164], [6.629, 5.443, 5.162], [6.725, 3.509, 1.416], [10.927, 1.715, 4.667], [3.321, 4.704, 10.122], [4.085, 5.988, 7.307], [0.422, 4.611, 10.772], [2.897, 1.226, 4.359], [5.523, 5.721, 2.31], [6.537, 0.414, 0.876], [2.468, 7.396, 10.276], [0.849, 6.837, 3.319], [3.649, 10.211, 10.534], [0.949, 7.445, 6.01], [6.032, 8.557, 0.233]], "Zn": [[7.866, 0.088, 2.305], [1.675, 2.624, 5.344], [10.367, 8.992, 1.957], [4.343, 9.053, 0.984], [1.877, 9.404, 10.617], [7.57, 5.414, 9.436], [9.86, 3.251, 5.741], [4.132, 9.92, 8.728], [6.946, 8.154, 7.937], [1.294, 5.911, 9.499], [0.562, 1.024, 7.967], [4.689, 7.129, 3.252], [4.157, 2.521, 3.56], [0.326, 5.704, 6.717]]}}, "structure_relaxed_by_dft": {"cubic_cell_side_angstrom": 10.966, "positions_angstrom": {"Al": [[5.034, 10.034, 3.449], [7.888, 6.191, 6.083], [5.644, 1.827, 8.053]], "In": [[10.307, 10.696, 4.93], [4.486, 1.072, 0.297], [6.859, 6.933, 1.167], [10.201, 2.517, 2.863], [8.724, 0.375, 7.734], [9.967, 5.972, 4.017], [7.285, 10.012, 10.457], [7.559, 9.013, 4.566], [2.002, 0.248, 2.657], [2.881, 3.258, 8.472], [9.67, 5.379, 0.813], [4.301, 6.494, 9.328], [7.575, 2.245, 0.034], [9.774, 8.13, 9.933], [4.327, 7.895, 6.411], [1.91, 3.259, 0.581], [10.379, 3.455, 9.087], [7.008, 4.345, 3.31], [1.785, 6.805, 1.247], [0.767, 8.714, 7.588], [4.896, 4.562, 5.946], [10.394, 0.316, 0.041], [3.268, 0.165, 6.112], [4.786, 4.383, 0.806], [2.107, 5.173, 3.866], [7.14, 1.557, 5.126], [2.041, 8.23, 4.343]], "O": [[0.297, 9.667, 9.494], [10.898, 6.974, 8.544], [8.221, 9.294, 8.686], [9.081, 9.552, 0.491], [3.503, 6.718, 4.711], [9.357, 5.137, 6.011], [3.291, 3.823, 4.815], [8.492, 2.92, 4.166], [10.738, 10.486, 6.992], [0.862, 10.09, 1.221], [3.916, 2.63, 1.633], [4.792, 0.36, 7.547], [8.303, 5.973, 2.462], [8.408, 6.695, 10.654], [6.367, 8.186, 6.041], [4.714, 3.207, 7.507], [2.932, 2.045, 10.161], [5.816, 1.95, 9.793], [10.78, 7.333, 0.816], [6.459, 0.046, 3.821], [2.607, 4.97, 1.808], [8.777, 7.398, 5.058], [10.522, 4.511, 2.524], [8.552, 0.767, 9.783], [0.325, 1.723, 9.8], [9.945, 2.234, 7.415], [3.181, 8.034, 2.215], [1.002, 1.905, 1.865], [7.159, 1.771, 7.193], [2.121, 1.729, 7.057], [1.087, 4.413, 8.071], [5.753, 2.959, 4.475], [1.079, 9.986, 4.095], [3.975, 9.535, 4.809], [6.0, 8.554, 3.063], [7.456, 6.262, 7.774], [5.057, 8.263, 8.48], [8.34, 10.774, 5.713], [8.664, 3.959, 10.185], [5.856, 5.686, 10.479], [2.768, 9.363, 7.256], [9.156, 9.808, 3.274], [4.029, 10.711, 2.155], [9.108, 1.407, 1.469], [0.63, 4.377, 5.108], [6.605, 5.432, 5.128], [6.68, 3.495, 1.403], [10.901, 1.71, 4.668], [3.252, 4.749, 10.059], [4.045, 5.984, 7.299], [0.41, 4.606, 10.728], [2.899, 1.222, 4.341], [5.507, 5.704, 2.31], [6.52, 0.403, 0.876], [2.474, 7.422, 10.248], [0.836, 6.831, 3.286], [3.612, 10.211, 10.497], [0.944, 7.427, 5.985], [5.992, 8.527, 0.202]], "Zn": [[7.864, 0.064, 2.293], [1.66, 2.618, 5.33], [10.317, 8.918, 1.956], [4.302, 9.019, 0.953], [1.852, 9.382, 10.589], [7.519, 5.379, 9.422], [9.823, 3.234, 5.748], [4.121, 9.93, 8.7], [6.931, 8.136, 7.906], [1.344, 5.876, 9.458], [0.598, 1.013, 7.995], [4.697, 7.104, 3.277], [4.144, 2.51, 3.545], [0.306, 5.696, 6.707]]}}, "run_times": ["r²SCAN response to a field in our DFT code, 4 runs (98 to 103 atoms): 26 to 28 s each on one H100."]}